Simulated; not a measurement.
{"formula": "Ca8Fe5W3O24", "space_group": "P-1", "property": "band gap", "method": {"name": "HSE06, without phonons or spin–orbit coupling", "program": "dft", "known_error": "In our tests on 44 magnetic insulators of 3d metals, HSE06 missed the measured gap, mostly an edge of absorption, by 0.7 eV on average, and was usually too wide."}, "notes": ["Whether the gap is direct is left open, since the calculated cell is nearly 2 copies of a smaller one, whose bands it folds together.", "HSE06 can hold up moments and open a false gap in a compound that is really a metal, as many with one d electron or a mixed valence are.", "HSE06 with spin–orbit coupling isn't set up here for magnets.", "Spin–orbit coupling, which is left out, may change this gap.", "The remaining notes are on the crystal's structure and ground state.", "r²SCAN+U can choose the wrong magnetic order, or give one to a crystal that really has none."], "caution": "Some of these results are doubtful; see the notes after them.", "structure": {"cell": {"a": 7.748, "b": 7.752, "c": 9.385, "alpha": 113.61, "beta": 113.61, "gamma": 91.52}, "sites": [["Ca", "2i", 0.1381, 0.6055, 0.7544], ["Ca", "2i", 0.1474, 0.1016, 0.7617], ["Ca", "2i", 0.3293, 0.378, 0.2418], ["Ca", "2i", 0.3409, 0.9132, 0.2405], ["Fe", "1a", 0, 0, 0], ["Fe", "1c", 0, 0.5, 0], ["Fe", "1d", 0.5, 0, 0], ["Fe", "2i", 0.2485, 0.2514, 0.5019], ["W", "1e", 0.5, 0.5, 0], ["W", "2i", 0.2512, 0.7534, 0.4997], ["O", "2i", 0.0131, 0.2284, 0.5547], ["O", "2i", 0.021, 0.7246, 0.9597], ["O", "2i", 0.0985, 0.0835, 0.2554], ["O", "2i", 0.1823, 0.4922, 0.4605], ["O", "2i", 0.1887, 0.6609, 0.258], ["O", "2i", 0.236, 0.434, 0.9536], ["O", "2i", 0.2779, 0.0639, 0.041], ["O", "2i", 0.3135, 0.841, 0.7417], ["O", "2i", 0.3222, 0.016, 0.5496], ["O", "2i", 0.4133, 0.445, 0.7614], ["O", "2i", 0.4804, 0.7633, 0.0513], ["O", "2i", 0.4905, 0.2749, 0.4556]], "relaxed_in": "r²SCAN+U (U = 2.5 eV on Fe and 3 eV on W)", "starting_structure": "a calculated one from the Materials Project"}, "values": {"band_gap_eV": 0.27, "gap_type": null, "least_direct_gap_eV": null, "band_gap_with_spin_orbit_eV": null, "sizes_of_the_largest_moments_within_atomic_spheres_μB": {"Fe": 3.97}}, "ground_state": {"method": "r²SCAN+U", "program": "dft", "energy_above_hull_meV_per_atom": 11, "band_gap_eV": 0.0, "band_gap_with_spin_orbit_eV": 0.0, "magnetic_order": "ferrimagnetic"}, "notes_on_the_results": {"notes": ["Those differ slightly, which adds to the error of any difference between the runs, and can by itself fail a check.", "HSE06 was started in more than one way, since it can stay in whichever state of an open shell it begins with.", "The run that is given began from a filling of the orbitals that a search in PBEsol+U had found, with a U on the d or f orbitals in its semilocal first stage alone.", "It ends 0.7 meV per atom below the state that HSE06 reaches from r²SCAN+U's moments alone, on the same structure.", "Its orbitals have less symmetry than the structure, which wasn't relaxed in that state.", "A distortion would probably widen the gap, and an edge may lie at only some of the k-points that the structure makes equivalent.", "Another state of the electrons lies only 0.7 meV per atom above this one in HSE06, and has no gap, so the result hangs on a very small difference in energy.", "The remaining notes are on the crystal's structure and ground state.", "The crystal comes out as a metal with its U, which suits insulators: a U favours moments, and an order of charges or orbitals that would open a gap can be missed."]}, "run_times": {"this_property": ["HSE06 single point with band energies, 2 runs (40 atoms, 36 k-points, bands at 10 k-points, spin-polarised): 2.5 to 4.0 min each on 32 vCPUs (AMD EPYC).", "PBEsol+U single point, 2 runs (40 atoms, 8 k-points, spin-polarised): 29 to 36 s each on 4 vCPUs (AMD EPYC).", "PBEsol+U search for the lowest filling of the orbitals (40 atoms, 8 k-points, spin-polarised, light settings): 10 min on 4 vCPUs (AMD EPYC).", "HSE06 single point with band energies (40 atoms, 36 k-points, bands at 14 k-points, spin-polarised): 58 min on 32 vCPUs (Intel Xeon).", "Together these used 35 vCPU-hours."]}}